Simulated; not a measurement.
{"formula": "La2Co2In", "space_group": "Immm", "property": "electric field gradients and quadrupole couplings", "method": {"name": "r²SCAN", "program": "dft", "known_error": "In our tests on 74 crystals, none a known magnet or with a U, 83 quadrupole couplings lay typically 10% from the measured ones, but small ones can be far off, and in four salts with nearly degenerate d orbitals Fe's Mössbauer splittings were mostly 1.6 to 3 times too large."}, "notes": ["The gradients are for atoms at rest. Vzz is the tensor's principal value of largest size. A coupling is the size of eQVzz/h, for the isotope's tabulated quadrupole moment Q (Stone, IAEA, INDC(NDS)-0833, 2021).", "Spin–orbit coupling is left out, which can move the gradients at and beside In. In our tests it moved some heavy elements' by next to nothing, and Bi's in Bi₂Se₃ by over half.", "The gradients are those of the magnetic state, whose order, uneven filling of the orbitals or slight distortion can give a site a gradient or an asymmetry that the structure's symmetry forbids. Where it makes a site's atoms differ, the largest is given. An NQR line leaves out the hyperfine field of that order, which would split it.", "The remaining notes are on the crystal's structure and ground state.", "r²SCAN puts the magnetic metals Cr, Fe and Co too low in energy beside many of their compounds, so one that has been made can seem unstable, most of all where that element is among its competing phases.", "r²SCAN can give a metal moments that are too large, or that the real one lacks, and can choose the wrong order."], "caution": "Some of these results are doubtful; see the notes after them.", "structure": {"cell": {"a": 4.276, "b": 5.771, "c": 9.371}, "sites": [["La", "4i", 0, 0, 0.3023], ["Co", "4g", 0, 0.3091, 0], ["In", "2b", 0, 0.5, 0.5]], "relaxed_in": "r²SCAN", "starting_structure": "a guess, made by putting other elements into a known structure and scaling its cell"}, "values": {"sites": {"La": {"Vzz_1e21_V_per_m2": 10.9, "asymmetry": 0.95, "isotope": "139La", "quadrupole_coupling_size_MHz": 54.2, "highest_NQR_line_MHz": 10.5}, "Co": {"Vzz_1e21_V_per_m2": 2.26, "asymmetry": 0.26, "isotope": "59Co", "quadrupole_coupling_size_MHz": 23.0, "highest_NQR_line_MHz": 4.9}, "In": {"Vzz_1e21_V_per_m2": 4.16, "asymmetry": 0.61, "Vzz_axis": "along c", "isotope": "115In", "quadrupole_coupling_size_MHz": 77.7, "highest_NQR_line_MHz": 12.6}}}, "ground_state": {"method": "r²SCAN", "program": "dft", "energy_above_hull_meV_per_atom": 153, "magnetic_order": "antiferromagnetic", "kind_of_order_is_decided_in_this_method": false}, "notes_on_the_results": {"notes": ["By Löwdin's projections, In's p orbital along the axis of Vzz holds 0.82 electrons, and the two across it 0.84 each on average. These counts move charge from anions to cations, so they compare only between sites with like neighbours, and to about 0.03 electron. In our tests an imbalance of under 0.2 electron followed the gradient poorly.", "At La and Co, a coarser mesh of k-points may change the gradient by up to a quarter, or by 0.04 × 10²¹ V/m² where it is small.", "Where the asymmetry is near 1, Vzz's sign and axis say little.", "The remaining notes are on the crystal's structure and ground state.", "Another structure of this formula, one from Alexandria in space group Cmmm, lies 91 meV per atom below the crystal.", "The magnetic order is undecided, since the lowest states are too close to rank with confidence.", "In its magnetic order, a distortion strains the crystal by up to 1.1% and shifts atoms by up to 0.04 Å, which is averaged out in the structure that is given."]}, "run_times": {"this_property": ["r²SCAN single point with electric field gradients, 2 runs (10 atoms, spin-polarised): 5.1 min (896 k-points) and 7.2 min (1,800 k-points) on 16 vCPUs (Intel Xeon).", "r²SCAN single point (10 atoms, 432 k-points, spin-polarised): 1.8 min on 16 vCPUs (Intel Xeon).", "Together these used 3.8 vCPU-hours."]}}